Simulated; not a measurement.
{"formula": "CdTe", "space_group": "P6_3mc", "property": "point defect", "of": {"defect": "F on Te's site"}, "method": {"name": "DD-RSH-CAM supercell at one k-point, with the atoms held where r²SCAN+rVV10 left them after a search in PBEsol, and corrected for its size", "program": "VASP 6.6.1, with our DFT code for the band gap and the permittivities, and pydefect 0.10.1 for the correction", "known_error": "Seventeen donors' levels were 0.19 eV from measured ones on average, but the six deeper than 0.1 eV were 0.4 off and the worst 1.7."}, "notes": ["Charges from +1 to −1 were calculated, in a supercell of 48 atoms whose images lie 11.9 Å apart. There, at one mean-value k-point, away from Γ, VASP relaxed ten defect structures with PBEsol, and then, with r²SCAN+rVV10, the best at each charge that the defect held. A relaxation stops, often at its first step in the second functional, once it is predicted to gain under 4 meV more in the first or 8 meV in the second, and that gain is counted. One that runs out of steps may have up to 50 meV left. The size correction (after Kumagai and Oba) uses a static permittivity of 10.0 to 10.4 by axis.", "Only the nearest neighbours are listed, so longer bonds may be left out.", "The remaining notes are on the crystal's structure and ground state.", "The gap in r²SCAN+rVV10 is typically 20 to 30% too narrow, by our tests.", "With spin–orbit coupling a gap in r²SCAN+rVV10 is usually too narrow, so it needn't be nearer the real one than the gap without."], "caution": "Some of these results are doubtful; see the notes after them.", "values": {"host_band_gap_eV": 2.03, "stable_charges": [1, -1], "transition_levels": [{"charges": "+1/-1", "above_valence_band_eV": 1.52, "below_conduction_band_eV": 0.51}]}, "structure": {"cell": {"a": 4.605, "c": 7.55}, "sites": [["Cd", "2b", "1/3", "2/3", 0], ["Te", "2b", "1/3", "2/3", 0.3742]], "relaxed_in": "r²SCAN+rVV10", "starting_structure": "a calculated one from the Materials Project"}, "ground_state": {"method": "r²SCAN+rVV10", "program": "our DFT code", "energy_above_hull_meV_per_atom": 0, "magnetic_order": "none"}, "notes_on_the_results": {"notes": ["VASP then ran DD-RSH-CAM on three of the defect's structures and on the perfect cell, with the atoms held. Those are the states that were stable in r²SCAN or might become so, and the hybrid hasn't tested any other charge. The valence-band top is the perfect cell's highest level, moved by r²SCAN's step from its k-point to the true top, and the gap of 2.0 eV is DD-RSH-CAM's by our DFT code. These values leave out spin–orbit coupling, which narrows the ground state's gap by 0.26 eV. DD-RSH-CAM's share of exact exchange falls from 100% at short range to 14% at long range, which is the inverse of the crystal's electronic permittivity, and is half way between at 0.4 Å.", "As the Fermi level rises through the gap, the defect's charge goes from +1 to −1. (+1/−1) lies 1.52 eV above the valence-band top and 0.51 eV below the conduction-band bottom. It takes more than one electron at once (negative U), and there the charge 0 lies 0.39 eV higher.", "Counting from the valence-band top, the study from r²SCAN+rVV10's energies, in HSE06's gap of 1.6 eV, has (+1/−1) at 1.15 eV. That puts (+1/−1) 0.46 eV below HSE06's conduction-band bottom.", "At a charge of +1, it has 3 Cd at 2.41 Å, where Te had 4 Cd at 2.82 Å (of which 1 Cd is now 4.25 Å away), and lies 0.7 Å off the site, and one Cd atom has moved 0.7 Å away from the defect's site. At a charge of −1, it has 3 Cd at 2.24 to 2.80 Å, where Te had 4 Cd at 2.82 Å (of which 1 Cd is now 3.23 Å away), and lies 1.2 Å off the site, and 2 Cd atoms have moved 0.9 to 1.0 Å towards the defect's site.", "Another form of this crystal is 3 meV per atom lower, so this one may be unstable to a distortion that this supercell can't hold."]}, "run_times": {"this_property": ["Our DFT code, r²SCAN DFPT permittivity and Born charges with their ground state (4 atoms, 196 k-points, 600-point k-mesh for the density and further k-points of its own for the field's response): 92 s on 4 vCPUs (AMD EPYC).", "Our DFT code, RPA@r²SCAN dielectric matrix at one q-point with its ground state (4 atoms, 4 k-points, 1,244 empty bands, 150 eV screening cutoff): 8 s on 16 vCPUs (AMD EPYC).", "Our DFT code, DD-RSH-CAM single point (4 atoms, 144 k-points): 27 s on 16 vCPUs (AMD EPYC).", "Our DFT code, r²SCAN single point, 2 runs (4 atoms): 6 s (75 k-points) and 7 s (320 k-points) on 4 vCPUs (AMD EPYC).", "Our DFT code, r²SCAN single point with band energies, 3 runs (4 atoms): from 6 s (75 k-points, bands at 3 k-points) to 10 s (75 k-points, bands at 60 k-points) on 4 vCPUs, summing to 22 s.", "Our DFT code, HSE06 single point (4 atoms, 144 k-points): 20 s on 16 vCPUs (AMD EPYC).", "Our DFT code, r²SCAN DFPT Γ-point phonons, permittivity and Born charges with their ground state (4 atoms, 196 k-points, 600-point k-mesh for the density and further k-points of its own for the field's response): 91 s on 4 vCPUs (AMD EPYC).", "pydefect, finite-size charge corrections, 11 runs: 2 to 4 s each on 4 vCPUs, summing to 26 s.", "Its runs, timed or not, include those on the perfect crystal, and the semilocal search for the defect's structures."]}}